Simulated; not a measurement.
{"defect": "Ge in place of Si", "place": "1.5 Å into the amorphous SiO₂ from interface 1, Si(001) under SiO₂", "stack": "SiO₂ on Si(001) (model 2)", "series": ["Ge on the Si site of amorphous SiO₂ in a stack of SiO₂ on Si(001) (model 2), by its depth at interface 1, Si(001) under SiO₂"], "model": "The clean cell has 257 atoms and is 12.2 × 12.2 Å in the plane. It repeats 18 Å of Si and 12 Å of amorphous SiO₂, with no vacuum. In the plane the Si has r²SCAN's lattice constant (a = 5.444 Å). The film is one small, fully bonded network of about 2.2 g/cm³, which stands in for the glass. The channel's atoms with one, two and three bonds to O number 5, 4 and 3 at interface 1, and 3, 4 and 5 at interface 2. The cell is one of 48 networks that were annealed by switching bonds under a model of springs, with six H atoms on chosen sorts of site. The learned potential PET-MAD relaxed the lowest, and r²SCAN chose among eight for a low energy, a clean gap, a small field in the channel and a usual density. The cell was aged until 47 anneals and pushes with PET-MAD proposed nothing that r²SCAN put 0.01 eV lower. r²SCAN then relaxed its atoms and its period. A real interface has many local structures, and this is only one.", "method": "Plane-wave PAW DFT in our DFT code, with waves that fade out about a cutoff of 510 eV and end at 561, the one k-point (¼, ¼, ¼) and 0.01 eV of Gaussian smearing. The meta-GGA r²SCAN and the screened hybrid HSE06 each relaxed all the atoms, at a fixed lattice. The learned potential PET-MAD, which knows no charge, relaxed 46 starts near this site and proposed 10 forms. Rough neutral single points, and then the relaxed states' orbitals, suggested which charges could be stable with the Fermi level between about -1.6 and 2.7 eV on HSE06's scale below. No charge past ±4 was tried, nor past ±2 in a cell that differs from the clean one only by an O atom or an added H. r²SCAN relaxed the likeliest forms, and some that were built by rule, with the charge 0, −1 or −2. In each charge that it held, it also relaxed any new form among the lowest two that another learned potential found from those forms and 32 or more distortions. That search had two rounds, whose starts and forms are counted together, repeats included. The second had more and other distortions, and handed up to twice as many forms to r²SCAN. HSE06 relaxed the lowest of them and further starts, with the charge 0. Each charge's lowest state was then solved again, in every functional, with a free spin and a search for lower electronic states. A charge counts only if it stays at the defect. Its periodic images are removed by this study's own solution of Komsa and Pasquarello's model, with a Gaussian charge and a fitted dipole between layers of calculated permittivity, lined up at the far atoms. As a check, HSE06 relaxed each state again in a cell of twice the area, without that search. A layer's band edges are calculated apart, in the same functional on a k-mesh, and lined up by the potential at its inner atoms. They are the bulk material's, and lack a thin layer's confinement, though a monolayer's are those of the lone sheet. A crystal's have r²SCAN's shift from spin–orbit coupling, which nothing else has, and a glass's lie in the tails of its bands. No energy has vibrations or temperature.", "known_errors": "Against 10 measured levels of dangling bonds at Si and SiC under SiO₂, HSE06 was 0.58 eV off on average (28% of the gap). That failed our check, as it did no better between like cases than predicting no change. On Si its +1/0 levels were on average 0.31 eV too low (28%), and its 0/−1 levels 0.13 eV too high (12%). On SiC those of a C adatom over a second-layer C, which may not be the measured centre, were 2.01 eV too high (62%). Against 46 measured levels of main-group defects in bulk crystals, placed in the middle of such stacks' channels, HSE06 gave a value for 43, and was 0.13 eV off on average (7% of the gap). That missed our marks, but beat predicting no change between like cases. Against 24 measured levels of transition metals placed likewise, HSE06 was 0.18 eV off on average (13% of the gap). That passed our check. Against 9 measured levels in insulators, which are less surely assigned, HSE06 gave a value for 7, and was 0.54 eV off on average (8% of the insulator's calculated gap), mostly too low. That missed our marks, but beat predicting no change between like cases. Against 36 measured valence offsets at insulators, HSE06 was 0.73 eV off on average (36% of their size), mostly too low. That missed our marks, but beat predicting no change between like cases. HSE06's isotropic hyperfine couplings were a median of 22% from 9 measured ones. That missed our marks, but beat predicting no change between like cases. This stack's HSE06 barrier for holes from Si into amorphous SiO₂, as a mean over its interfaces, is 0.73 eV (16%) under the median of 4 laboratories' measurements. This stack's HSE06 barrier for electrons from the valence edge of Si into amorphous SiO₂, as a mean over its interfaces, is 0.51 eV (12%) under the median of 2 laboratories' measurements. A 4×4 k-mesh moved r²SCAN's formation energies of seven defects by up to 0.03 eV (about 1%) in a stack on Si that is 12 Å wide, and a Si vacancy's by 0.18 eV (about 5%) in one of 11 Å. The search for forms had one round unless the method says two, and it can miss a lower one, above all in a glass. After one round, a harder search put some charge over 0.1 eV lower in r²SCAN in 18 of 70 random defects, by 0.55 eV on average (19% of those formation energies) and up to 1.3. After two, a third round did so in 8 of 50 others, by 0.47 eV on average (23% of those formation energies) and up to 1.0. A state with fewer than two unpaired electrons had our DFT code's light search for lower electronic states, and its standard one lowered none of 180 such states. In 139 defects, VASP's r²SCAN levels on the same structures differed by 0.02 eV on average (0.8% of the first layer's HSE06 gap).", "notes": ["In HSE06 these atoms have left their sites in the clean stack, by up to 3.2 Å: in charge 0, O254. The energies and levels of such a charge include that rearrangement.", "Other charges were tried only in r²SCAN, which gave none that HSE06 took up. This cell can't show a shallow level.", "The defect may have further levels in its own layer's wider gap, since a charge whose orbital lies in the bands of Si can't be kept on it here."], "conventions": "Edges, levels and orbitals count from each functional's own valence edge of Si, where that layer comes nearest to the defect. A formation energy has the Fermi level there, and exchanges atoms with Ge and Si. A solid element has its r²SCAN structure, a dense k-mesh, and no spin unless it's Cr, Mn, Fe, Co or Ni. Atoms keep their numbers in the clean stack. The near atoms' places count from the defect's centre, with z across the layers. Each is at its periodic image nearest that, so a bond may cross the cell's edge. An IAO charge is an atom's charge in our DFT code's intrinsic atomic orbitals.", "the_site_in_the_clean_stack_in_HSE06": {"atoms": [{"atom": "Si1", "bonds_angstrom": ["O 1.606", "O 1.616", "O 1.620", "O 1.628"], "bond_angles_degrees": [106.1, 107.8, 109.2, 109.8, 110.7, 113.1], "iao_charge": 1.85}]}, "band_edges_eV": {"HSE06": {"Si": {"valence": 0.0, "conduction": 1.13}, "amorphous SiO₂": {"valence": -3.77, "conduction": 3.71}}, "HISS": {"Si": {"valence": 0.0, "conduction": 1.41}, "amorphous SiO₂": {"valence": -4.25, "conduction": 4.29}}, "TASK": {"Si": {"valence": 0.0, "conduction": 1.0}, "amorphous SiO₂": {"valence": -3.49, "conduction": 5.0}}, "r²SCAN": {"Si": {"valence": 0.0, "conduction": 0.76}, "amorphous SiO₂": {"valence": -3.17, "conduction": 3.2}}, "G₀W₀ from HSE06, in the bulk crystal, on HSE06's scale, with no like correction to the defect's levels": {"known_error": "G₀W₀'s edges aren't shown to be better than the hybrids'. It has no vertex terms or vibrations, its gap of Si is 1.41 eV, or 26% over the 1.12 measured at room temperature, and a start from r²SCAN made seven crystals' gaps 6 to 15% narrower.", "Si": {"valence": -0.55, "conduction": 0.86}}}, "lowest held charges as the Fermi level rises through the gap of Si": {"HSE06": ["0"], "HISS": ["0"], "TASK": ["0"], "r²SCAN": ["0"]}, "charge_states": [{"charge": "0", "formation_energy_eV": {"HSE06": 3.67, "HISS": 3.98, "r²SCAN": 3.62}, "in_HSE06": {"net_spin_moment_mu_B": 0, "atoms": [{"atom": "Ge258", "bonds_angstrom": {"O233": 1.756, "O202": 1.775, "O243": 1.796, "Si127": 2.64}, "bond_angles_degrees": [97.4, 99.7, 105.8, 116.7, 116.7, 117.5], "iao_charge": 1.28}, {"atom": "Si122", "bonds_angstrom": {"O179": 1.607, "O255": 1.607, "O254": 1.611, "O221": 1.613}, "bond_angles_degrees": [101.2, 108.5, 109.6, 110.1, 110.3, 116.6], "iao_charge": 1.82, "iao_charge_in_the_clean_stack": 1.48}, {"atom": "Si168", "bonds_angstrom": {"O254": 1.64, "Si114": 2.384, "Si127": 2.398, "Si115": 2.449}, "bond_angles_degrees": [97.1, 98.0, 104.5, 112.4, 115.1, 126.4], "iao_charge": 0.53, "iao_charge_in_the_clean_stack": -0.21}, {"atom": "Si127", "bonds_angstrom": {"Si168": 2.398, "Si116": 2.423, "Si111": 2.441, "Ge258": 2.64}, "bond_angles_degrees": [96.6, 99.8, 105.7, 107.4, 118.2, 124.4], "iao_charge": -0.05, "iao_charge_in_the_clean_stack": 0.61}, {"atom": "O254", "bonds_angstrom": {"Si122": 1.611, "Si168": 1.64}, "bond_angles_degrees": [134.1], "iao_charge": -0.93, "iao_charge_in_the_clean_stack": -0.9}], "new_bonds_angstrom": {"Si122–O254": 1.61, "Si127–Ge258": 2.64, "Si168–O254": 1.64, "O202–Ge258": 1.77, "O233–Ge258": 1.76, "O243–Ge258": 1.8}, "broken_bonds_angstrom": {"Si122–Si168": 2.99, "Si127–O254": 3.09}, "largest_move_of_a_host_atom_angstrom": {"within 5 Å": 3.14, "beyond": 0.5}, "included_correction_for_periodic_images_eV": 0.0, "near_atoms_angstrom": {"Ge258": [0.0, 0.0, 0.0], "O233": [0.3, 1.48, 0.89], "O202": [-1.62, -0.34, 0.65], "O243": [1.12, -1.1, 0.87], "Si127": [0.22, 0.09, -2.63], "Si162": [0.68, 3.03, 0.91], "Si9": [2.44, -2.01, 0.69], "O254": [0.85, -2.75, -1.59], "Si170": [-2.89, -0.35, 1.64], "O234": [3.33, -1.34, -0.53], "O220": [1.59, 3.33, -0.4], "Si168": [1.21, -2.06, -3.03], "H134": [3.91, 0.81, 0.59], "O219": [-0.64, 3.98, 0.8], "O222": [-2.71, 0.37, 3.09], "O226": [-3.87, -0.16, -1.44], "O179": [2.05, -3.59, 0.42], "Si111": [-1.82, 0.14, -3.96], "Si122": [1.26, -4.13, -0.87], "Si116": [1.89, 1.39, -3.82], "O221": [-0.07, -4.99, -0.6], "Si114": [-0.41, -3.22, -4.33], "Si115": [3.41, -2.01, -4.11], "O255": [2.26, -4.95, -1.83]}}, "change of HSE06's formation energy in a cell of twice the area, eV": -0.01, "higher_forms_without_the_electronic_search": {"r²SCAN": [{"eV_higher": 0.09, "net_spin_moment_mu_B": 0, "new_bonds_angstrom": {"Si116–O254": 1.66, "Si127–Ge258": 2.52, "O202–Ge258": 1.76, "O233–Ge258": 1.75, "O243–Ge258": 1.8}, "broken_bonds_angstrom": {"Si116–Si127": 3.09}}, {"eV_higher": 0.21, "net_spin_moment_mu_B": 0, "new_bonds_angstrom": {"O202–Ge258": 1.73, "O233–Ge258": 1.73, "O243–Ge258": 1.74, "O254–Ge258": 1.74}}]}}], "to_add_to_HSE06's_formation_energies_eV": {"with Si from amorphous SiO₂ that is in equilibrium with the element O": -8.58}, "charges_tried_and_not_held": {"r²SCAN": {"−1": "an electron lay in the stack's own empty states, wholly or in part", "−2": "an electron lay in the stack's own empty states, wholly or in part"}}, "agreement_of_the_functionals": {"formation_energies_of_one_sign": "1 of 1"}, "run_times": ["r²SCAN relaxation in our DFT code (257 atoms): 65 s on 16 vCPUs (AMD EPYC).", "search of the defect's forms with the learned potential PET-MAD, 2 runs (257 atoms): 196 to 384 s each on 16 vCPUs (AMD EPYC, Intel Xeon).", "r²SCAN single point with a search for lower states in our DFT code (257 atoms): 113 s on 16 vCPUs (AMD EPYC).", "r²SCAN rough single points on the proposed forms in our DFT code, 4 runs (257 atoms): 32 to 154 s each on 16 vCPUs (AMD EPYC 9755, Intel Xeon 6975P-C).", "r²SCAN relaxation in our DFT code, 10 runs (257 atoms): 11 to 24 s each on one H100.", "relaxations with a learned potential, and not DFT, 2 runs (257 atoms): 5 to 11 s each on one shared H100.", "r²SCAN single point with a search for lower states in our DFT code, 2 runs (257 atoms): 12 s each on one H100.", "HSE06 relaxation in our DFT code (257 atoms): 22 s on one H200.", "HSE06 single point with a search for lower states in our DFT code (257 atoms): 37 s on one H200.", "HSE06 relaxation in our DFT code, 3 runs (257 to 514 atoms): 15 to 50 s each on one H100.", "HSE06 single point with a search for lower states in our DFT code (257 atoms): 35 s on one H100.", "HISS single point with a search for lower states in our DFT code (257 atoms): 49 s on one H100.", "HISS single point with a search for lower states in our DFT code (257 atoms): 46 s on one H200.", "TASK single point with a search for lower states in our DFT code (257 atoms): 12 s on one H100.", "TASK single point with a search for lower states in our DFT code (257 atoms): 122 s on 16 vCPUs (AMD EPYC).", "HSE06 relaxation in our DFT code (514 atoms): 777 s on 60 vCPUs (Intel Xeon)."]}